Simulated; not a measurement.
{"material": "TaNi₂ on ZnO(0001)", "family": "contacts to zinc oxide and gallium oxide", "design": {"semiconductor": "ZnO", "face": "(0001)", "contact": "TaNi2"}, "name": "TaNi₂ on ZnO(0001)", "semiconductor": "ZnO", "semiconductor_face": "(0001)", "contact": "TaNi2", "contact_structure": "relaxed from COD 1522278", "contact_space_group": "I4/mmm", "spin": "none, so any magnetic order is left out", "terminating_element": null, "segregated_element": null, "method": "Periodic cells of alternating semiconductor and contact, each with two interfaces and its own orientation of the contact, which takes the strain. The learned potential PET-MAD chose each cell's endings and arrangement. Our DFT code then relaxed all but the semiconductor's middle in r²SCAN (PAW, 480 eV). A barrier joins r²SCAN's Fermi level to the bulk's HSE06 band edges through the electrostatic potential in that middle, with spin–orbit coupling in the valence edge. It is the named face's, and the interface energy is the mean of that face's and the opposite one's. The interface energy is against the bulk semiconductor and the strained contact, whose strain energy is the learned potential's, at the chemical potentials given, which are in the middle of any range that is left free, and against the pure element for any added atoms. That with no reservoir has each cell at the potentials that favour it least, of those that the two crystals allow. A relaxation has settled once its forces are under 0.12 eV/Å and the next step promises under 0.03 eV, or once they are under 0.35 eV/Å and two steps have gained under 0.03 eV.", "check_against_measurements": {"summary": "This method failed its comparison with measurements on such contacts. Against published electron barriers of 28 contacts on ZnO and β-Ga₂O₃, it was 0.57 eV off (root mean square), and 0.28 eV too low on average. The difference between two contacts was 0.75 eV off, which is worse than the 0.25 eV of predicting none, as it makes barriers vary with the metal far more than measured ones do. Compounds and interface energies are unchecked. That comparison came before the search was made to favour stoichiometric faces, and a rerun of most of its cases was still worse than predicting none. The calculated gaps of ZnO and β-Ga₂O₃ are only 2.50 and 4.19 eV, against a measured 3.35 (as quoted in Allen's thesis, University of Canterbury, 2008) and 4.88 (as quoted by Mock et al., Physical Review B 96, 245205, 2017), so hole barriers are probably too low. So these values are this method's, and aren't known to be a real contact's.", "properties": {}}, "notes": ["on this polar face the barrier is rough, as the potential's slope in the semiconductor's middle is followed in a straight line to the face", "every interface is clean and at 0 K; the search lets the outer 3 to 4 Å of each crystal mix, which for a reactive metal can take up most or all of the contact, as that may be only 11 Å thick", "the search is short and can miss the lowest arrangement, and the barriers have no image lowering or band bending", "the k-mesh is shifted to leave out the zone's centre, so states at a band's very edge aren't sampled; a negative barrier means that the Fermi level lies in the band, and its size is rough", "VASP supplied the band edges' small steps from the k-mesh to the true extrema, and the spin–orbit shift", "in choosing the cells, any more or less O than a stoichiometric face has was priced at whichever end of the semiconductor's range of chemical potentials favours it least", "the search could add or remove outer atoms, so the element that meets the contact needn't be the one that usually ends this face"], "caution": "Some of these results are doubtful; see the notes after them.", "electron_barrier_eV": -0.71, "hole_barrier_eV": 3.21, "hse06_band_gap_eV": 2.5, "interface_energy_J_per_m2": -0.86, "interface_energy_with_no_reservoir_J_per_m2": 1.32, "values_are": "means over the cells", "cells_without_a_result": 0, "barrier_standard_error_eV": 0.27, "barrier_standard_error_is": "from the 0.27 eV by which such a contact's cells usually scatter", "chemical_potentials_against_the_elements_eV": {"Zn": -1.64, "O": -1.64, "Ta": -0.48, "Ni": -0.24}, "cells": [{"contact_face": "(101)", "contact_strains_percent": [1.6, -5.6], "area_angstrom2": 63.6, "formula": "Ni39O64Ta25Zn55", "electron_barrier_eV": -0.71, "hole_barrier_eV": 3.21, "interface_energy_J_per_m2": -0.86, "rough_electron_barrier_at_the_opposite_face_eV": -0.18, "k_mesh": [4, 4, 1], "largest_force_eV_per_angstrom": 0.078, "relaxation_settled": true, "thickest_mixed_layer_angstrom": 2.2, "contact_atoms": 64, "contact_atoms_over_3.6_angstrom_from_the_semiconductors": 36, "structure_from_the_learned_potential": {"lattice_angstrom": [[-1.619, 8.415, 0.0], [-6.478, -5.61, 0.0], [2.798, 0.983, 35.763]], "species": ["Ta", "Ta", "Ta", "Ta", "Ta", "Ni", "Ni", "Ni", "Ni", "Ni", "Ni", "Ni", "Ni", "Ni", "Ni", "Zn", "Ta", "Ta", "Ta", "Ta", "O", "Ta", "O", "O", "O", "O", "O", "O", "Zn", "Zn", "Zn", "Zn", "Zn", "O", "O", "O", "O", "O", "O", "O", "Zn", "Zn", "Zn", "Zn", "Zn", "Zn", "Zn", "O", "O", "O", "O", "O", "O", "O", "Zn", "Zn", "Zn", "Zn", "Zn", "Zn", "Zn", "O", "O", "O", "O", "O", "O", "O", "Zn", "Zn", "Zn", "Zn", "Zn", "Zn", "Zn", "O", "O", "O", "O", "O", "O", "O", "Zn", "Zn", "Zn", "Zn", "Zn", "Zn", "Zn", "O", "O", "O", "O", "O", "O", "O", "Zn", "Zn", "Zn", "Zn", "Zn", "Zn", "Zn", "O", "O", "O", "O", "O", "O", "O", "Zn", "Zn", "Zn", "Zn", "Zn", "Zn", "Zn", "Zn", "O", "Zn", "Zn", "O", "O", "O", "O", "O", "Zn", "Zn", "Zn", "Zn", "O", "O", "O", "O", "O", "O", "O", "O", "O", "Ta", "Ta", "Ta", "Ta", "Ta", "Ni", "Ni", "Ni", "Ni", "Ni", "Ni", "Ni", "Ni", "Ni", "Ta", "Ta", "Ta", "Ta", "Ta", "Ni", "Ni", "Ni", "Ni", "Ni", "Ni", "Ni", "Ni", "Ni", "Ni", "Ta", "Ta", "Ta", "Ta", "Ta", "Ni", "Ni", "Ni", "Ni", "Ni", "Ni", "Ni", "Ni", "Ni", "Ni"], "cartesian_positions_angstrom": [[-5.476, 3.816, -15.64], [-0.288, 0.439, -15.599], [-6.104, -0.672, -15.609], [-3.189, -0.143, -15.604], [-2.522, 4.354, -15.558], [-3.698, 2.215, -14.661], [-6.584, 1.661, -14.643], [-0.573, 2.838, -14.587], [-4.298, -2.239, -14.54], [-3.081, 6.712, -14.537], [-4.194, 4.619, -13.649], [-5.404, -4.342, -13.578], [-1.862, 0.684, -13.617], [-4.738, 0.175, -13.572], [-1.224, 5.273, -13.471], [-2.266, 3.095, -12.927], [-5.195, 2.553, -12.761], [-1.631, 7.598, -12.656], [-5.828, -1.82, -12.59], [-2.928, -1.468, -12.459], [-4.51, -2.458, -11.175], [-1.768, 4.95, -10.733], [-2.05, 3.117, -10.818], [-4.912, 2.658, -10.78], [-1.508, 7.242, -10.723], [-3.56, 5.723, -10.739], [-3.117, -0.137, -10.708], [-6.302, -0.48, -10.655], [-5.102, 4.567, -10.188], [-3.186, 1.717, -10.165], [-6.217, 1.495, -9.931], [-4.642, -1.07, -9.792], [-1.554, -0.79, -9.808], [-4.908, 4.649, -8.253], [-3.233, 1.872, -8.222], [-1.678, 4.818, -8.578], [-6.465, -3.736, -8.197], [-6.441, 1.823, -8.078], [-4.849, -0.931, -7.942], [-1.61, -0.903, -7.945], [-1.564, 2.831, -7.682], [-3.278, 5.563, -7.558], [-4.915, -2.885, -7.462], [-6.589, -0.069, -7.477], [-4.822, 2.808, -7.485], [-6.411, -5.515, -7.471], [-3.234, 0.08, -7.363], [-4.856, -2.812, -5.514], [-6.51, -0.013, -5.546], [-3.233, 0.02, -5.445], [-4.846, 2.807, -5.545], [0.015, 0.005, -5.515], [-1.623, 2.839, -5.671], [-3.242, 5.584, -5.605], [-6.511, -3.723, -4.902], [-1.644, 4.655, -4.886], [-4.873, -0.938, -4.888], [-6.468, 1.864, -4.89], [-1.597, -0.961, -4.899], [-3.202, 1.913, -4.886], [-4.859, 4.676, -4.883], [-6.478, -3.74, -2.929], [-1.619, 4.675, -2.929], [-4.858, -0.935, -2.929], [-6.478, 1.87, -2.929], [-1.619, -0.935, -2.929], [-3.239, 1.87, -2.929], [-4.858, 4.675, -2.929], [-4.858, -2.805, -2.296], [-6.478, 0.0, -2.296], [-3.239, 0.0, -2.296], [-4.858, 2.805, -2.296], [0.0, 0.0, -2.296], [-1.619, 2.805, -2.296], [-3.239, 5.61, -2.296], [-4.858, -2.805, -0.316], [-6.478, 0.0, -0.316], [-3.239, 0.0, -0.316], [-4.858, 2.805, -0.316], [0.0, 0.0, -0.316], [-1.619, 2.805, -0.316], [-3.239, 5.61, -0.316], [-6.478, -3.74, 0.316], [-1.619, 4.675, 0.316], [-4.858, -0.935, 0.316], [-6.478, 1.87, 0.316], [-1.619, -0.935, 0.316], [-3.239, 1.87, 0.316], [-4.858, 4.675, 0.316], [-6.478, -3.74, 2.296], [-1.619, 4.675, 2.296], [-4.858, -0.935, 2.296], [-6.478, 1.87, 2.296], [-1.619, -0.935, 2.296], [-3.239, 1.87, 2.296], [-4.858, 4.675, 2.296], [-4.858, -2.805, 2.929], [-6.478, 0.0, 2.929], [-3.239, 0.0, 2.929], [-4.858, 2.805, 2.929], [0.0, 0.0, 2.929], [-1.619, 2.805, 2.929], [-3.239, 5.61, 2.929], [-4.85, -2.825, 4.95], [-6.482, 0.003, 4.926], [-3.234, 0.014, 4.936], [-4.86, 2.804, 4.927], [-0.002, 0.011, 4.932], [-1.633, 2.803, 4.926], [-3.229, 5.596, 4.926], [-6.502, -3.732, 5.506], [-1.612, 4.661, 5.528], [-4.859, -0.936, 5.459], [-6.479, 1.875, 5.498], [-1.616, -0.95, 5.481], [-3.249, 1.886, 5.534], [-4.832, 4.657, 5.523], [-4.836, -2.825, 7.924], [-3.29, 1.899, 7.561], [-1.681, 2.799, 8.21], [-4.917, 2.782, 8.195], [-1.613, -0.959, 7.492], [-6.504, 1.88, 7.51], [-6.522, -3.695, 7.54], [-1.572, 4.639, 7.525], [-4.802, 4.661, 7.558], [-3.23, 0.004, 7.98], [-0.022, 0.007, 8.036], [-6.45, 0.015, 8.061], [-3.169, 5.62, 8.14], [-4.848, -0.958, 7.476], [-3.253, -0.09, 9.968], [-0.228, 0.393, 9.996], [-6.138, -0.003, 10.042], [-2.617, 5.532, 10.079], [-5.418, 3.062, 10.186], [-2.372, 3.069, 10.27], [-6.13, -2.434, 10.515], [-3.777, -2.826, 10.408], [-4.662, -1.028, 10.961], [-3.944, 4.235, 10.992], [-1.102, 4.537, 10.971], [-5.312, -4.213, 10.969], [-1.746, 0.099, 11.283], [-5.2, 2.011, 12.067], [-2.24, 2.349, 12.133], [-2.732, -2.047, 12.393], [-1.622, 6.939, 12.279], [-3.573, 0.34, 13.038], [-6.188, -0.222, 13.045], [-0.245, 1.049, 13.094], [-2.576, 4.819, 13.12], [-5.707, 4.357, 13.159], [-3.821, 2.774, 14.034], [-0.844, 3.324, 14.07], [-6.675, 2.206, 14.09], [-4.47, -1.715, 14.155], [-1.5, -1.094, 14.178], [-5.559, -3.806, 15.17], [-1.284, 5.727, 15.102], [-2.022, 1.253, 15.036], [-4.22, 5.184, 15.071], [-4.902, 0.662, 15.168], [-6.033, -1.429, 16.154], [-0.174, -0.286, 16.136], [-2.435, 3.638, 16.082], [-3.083, -0.854, 16.146], [-5.319, 3.095, 16.093], [-6.464, 0.988, 17.14], [-0.648, 2.1, 17.132], [-2.883, 6.005, 17.12], [-3.551, 1.543, 17.125], [-4.185, -2.946, 17.137], [-6.909, 3.386, 18.123], [-1.077, 4.485, 18.171], [-1.73, -0.004, 18.144], [-4.025, 3.914, 18.147], [-4.671, -0.554, 18.155], [-5.727, -2.665, 19.171], [-1.541, 6.878, 19.152], [-2.201, 2.392, 19.129], [-2.835, -2.082, 19.133], [-5.167, 1.826, 19.164]]}, "structure_relaxed_in_r2scan": {"lattice_angstrom": [[-1.619, 8.415, 0.0], [-6.478, -5.61, 0.0], [2.825, 1.001, 35.775]], "species": ["Ta", "Ta", "Ta", "Ta", "Ta", "Ni", "Ni", "Ni", "Ni", "Ni", "Ni", "Ni", "Ni", "Ni", "Ni", "Zn", "Ta", "Ta", "Ta", "Ta", "O", "Ta", "O", "O", "O", "O", "O", "O", "Zn", "Zn", "Zn", "Zn", "Zn", "O", "O", "O", "O", "O", "O", "O", "Zn", "Zn", "Zn", "Zn", "Zn", "Zn", "Zn", "O", "O", "O", "O", "O", "O", "O", "Zn", "Zn", "Zn", "Zn", "Zn", "Zn", "Zn", "O", "O", "O", "O", "O", "O", "O", "Zn", "Zn", "Zn", "Zn", "Zn", "Zn", "Zn", "O", "O", "O", "O", "O", "O", "O", "Zn", "Zn", "Zn", "Zn", "Zn", "Zn", "Zn", "O", "O", "O", "O", "O", "O", "O", "Zn", "Zn", "Zn", "Zn", "Zn", "Zn", "Zn", "O", "O", "O", "O", "O", "O", "O", "Zn", "Zn", "Zn", "Zn", "Zn", "Zn", "Zn", "Zn", "O", "Zn", "Zn", "O", "O", "O", "O", "O", "Zn", "Zn", "Zn", "Zn", "O", "O", "O", "O", "O", "O", "O", "O", "O", "Ta", "Ta", "Ta", "Ta", "Ta", "Ni", "Ni", "Ni", "Ni", "Ni", "Ni", "Ni", "Ni", "Ni", "Ta", "Ta", "Ta", "Ta", "Ta", "Ni", "Ni", "Ni", "Ni", "Ni", "Ni", "Ni", "Ni", "Ni", "Ni", "Ta", "Ta", "Ta", "Ta", "Ta", "Ni", "Ni", "Ni", "Ni", "Ni", "Ni", "Ni", "Ni", "Ni", "Ni"], "cartesian_positions_angstrom": [[-5.48, 3.802, -15.657], [-0.293, 0.419, -15.632], [-6.117, -0.7, -15.644], [-3.201, -0.162, -15.636], [-2.531, 4.348, -15.597], [-3.702, 2.234, -14.69], [-6.656, 1.608, -14.597], [-0.592, 2.838, -14.629], [-4.276, -2.247, -14.554], [-3.069, 6.693, -14.598], [-4.174, 4.639, -13.654], [-5.406, -4.34, -13.608], [-1.9, 0.706, -13.684], [-4.756, 0.194, -13.631], [-1.261, 5.242, -13.425], [-2.261, 3.077, -12.968], [-5.212, 2.544, -12.81], [-1.716, 7.586, -12.67], [-5.786, -1.827, -12.629], [-2.94, -1.39, -12.466], [-4.506, -2.433, -11.176], [-1.741, 4.951, -10.784], [-2.014, 3.116, -10.86], [-4.917, 2.648, -10.818], [-1.505, 7.267, -10.735], [-3.541, 5.717, -10.72], [-3.11, -0.12, -10.683], [-6.299, -0.413, -10.585], [-5.094, 4.568, -10.219], [-3.173, 1.748, -10.176], [-6.227, 1.531, -9.921], [-4.641, -1.062, -9.792], [-1.556, -0.83, -9.813], [-4.914, 4.643, -8.267], [-3.233, 1.872, -8.228], [-1.675, 4.796, -8.54], [-6.47, -3.741, -8.169], [-6.44, 1.828, -8.064], [-4.834, -0.933, -7.934], [-1.607, -0.911, -7.945], [-1.563, 2.858, -7.702], [-3.272, 5.549, -7.57], [-4.908, -2.886, -7.464], [-6.586, -0.076, -7.492], [-4.818, 2.815, -7.489], [-6.417, -5.522, -7.464], [-3.222, 0.083, -7.369], [-4.856, -2.814, -5.506], [-6.509, -0.016, -5.546], [-3.231, 0.022, -5.443], [-4.844, 2.805, -5.543], [0.015, 0.004, -5.499], [-1.624, 2.839, -5.67], [-3.247, 5.582, -5.603], [-6.515, -3.719, -4.911], [-1.644, 4.657, -4.896], [-4.872, -0.936, -4.899], [-6.465, 1.86, -4.898], [-1.599, -0.964, -4.907], [-3.199, 1.915, -4.893], [-4.859, 4.674, -4.889], [-6.478, -3.74, -2.929], [-1.619, 4.675, -2.929], [-4.858, -0.935, -2.929], [-6.478, 1.87, -2.929], [-1.619, -0.935, -2.929], [-3.239, 1.87, -2.929], [-4.858, 4.675, -2.929], [-4.858, -2.805, -2.296], [-6.478, 0.0, -2.296], [-3.239, 0.0, -2.296], [-4.858, 2.805, -2.296], [0.0, 0.0, -2.296], [-1.619, 2.805, -2.296], [-3.239, 5.61, -2.296], [-4.858, -2.805, -0.316], [-6.478, 0.0, -0.316], [-3.239, 0.0, -0.316], [-4.858, 2.805, -0.316], [0.0, 0.0, -0.316], [-1.619, 2.805, -0.316], [-3.239, 5.61, -0.316], [-6.478, -3.74, 0.316], [-1.619, 4.675, 0.316], [-4.858, -0.935, 0.316], [-6.478, 1.87, 0.316], [-1.619, -0.935, 0.316], [-3.239, 1.87, 0.316], [-4.858, 4.675, 0.316], [-6.478, -3.74, 2.296], [-1.619, 4.675, 2.296], [-4.858, -0.935, 2.296], [-6.478, 1.87, 2.296], [-1.619, -0.935, 2.296], [-3.239, 1.87, 2.296], [-4.858, 4.675, 2.296], [-4.858, -2.805, 2.929], [-6.478, 0.0, 2.929], [-3.239, 0.0, 2.929], [-4.858, 2.805, 2.929], [0.0, 0.0, 2.929], [-1.619, 2.805, 2.929], [-3.239, 5.61, 2.929], [-4.852, -2.824, 4.943], [-6.483, 0.006, 4.916], [-3.232, 0.016, 4.928], [-4.863, 2.805, 4.921], [-0.004, 0.018, 4.924], [-1.637, 2.802, 4.918], [-3.228, 5.599, 4.919], [-6.506, -3.726, 5.528], [-1.61, 4.662, 5.536], [-4.859, -0.93, 5.465], [-6.485, 1.878, 5.507], [-1.614, -0.947, 5.493], [-3.251, 1.888, 5.548], [-4.831, 4.662, 5.532], [-4.836, -2.818, 7.922], [-3.302, 1.899, 7.565], [-1.697, 2.807, 8.244], [-4.937, 2.784, 8.203], [-1.607, -0.96, 7.492], [-6.517, 1.878, 7.509], [-6.528, -3.682, 7.557], [-1.568, 4.637, 7.521], [-4.807, 4.668, 7.559], [-3.225, 0.001, 8.002], [-0.024, 0.015, 8.075], [-6.449, 0.012, 8.081], [-3.164, 5.618, 8.153], [-4.845, -0.954, 7.474], [-3.244, -0.126, 9.969], [-0.264, 0.423, 10.006], [-6.156, -0.02, 10.048], [-2.648, 5.49, 10.08], [-5.477, 3.071, 10.158], [-2.361, 3.058, 10.252], [-6.109, -2.432, 10.53], [-3.766, -2.83, 10.439], [-4.67, -1.019, 11.018], [-3.987, 4.18, 10.998], [-1.115, 4.543, 11.0], [-5.345, -4.212, 11.045], [-1.772, 0.144, 11.286], [-5.132, 2.003, 12.128], [-2.255, 2.39, 12.165], [-2.726, -2.036, 12.35], [-1.618, 6.958, 12.254], [-3.509, 0.338, 13.071], [-6.213, -0.244, 13.069], [-0.27, 1.026, 13.107], [-2.594, 4.822, 13.102], [-5.658, 4.354, 13.16], [-3.802, 2.78, 14.066], [-0.834, 3.328, 14.064], [-6.667, 2.225, 14.086], [-4.467, -1.711, 14.144], [-1.487, -1.119, 14.178], [-5.55, -3.797, 15.154], [-1.271, 5.739, 15.096], [-2.0, 1.234, 15.067], [-4.221, 5.184, 15.088], [-4.907, 0.659, 15.153], [-6.026, -1.419, 16.146], [-0.142, -0.273, 16.131], [-2.393, 3.653, 16.074], [-3.104, -0.844, 16.117], [-5.335, 3.095, 16.099], [-6.449, 0.981, 17.133], [-0.637, 2.108, 17.139], [-2.873, 6.024, 17.114], [-3.536, 1.554, 17.114], [-4.176, -2.939, 17.134], [-6.892, 3.379, 18.131], [-1.07, 4.482, 18.163], [-1.732, -0.001, 18.119], [-3.982, 3.922, 18.112], [-4.644, -0.556, 18.138], [-5.725, -2.653, 19.169], [-1.528, 6.884, 19.142], [-2.206, 2.395, 19.165], [-2.814, -2.085, 19.145], [-5.12, 1.84, 19.143]]}}], "notes_on_the_results": {"notes": ["in cell 1 the two interfaces together hold much more O than the semiconductor's formula gives, as the search could add and remove atoms; a real contact with less O to draw on could have another barrier", "at electron barriers under 0.37 eV the Fermi level is inside r²SCAN's own conduction band, whose electrons may hold the barrier up", "in its cell the two crystals have mixed, so the interface isn't abrupt: the barrier there is that of the mixed layer found, and not of the contact's own crystal and face, and the interface energy includes the heat of that reaction, as far as this thin cell and short search let it go", "the search could add or remove atoms at the chemical potentials given, as if from a reservoir, and the interface energy includes what that gained; had the two crystals been their only source, with pure elements left over, the same cells would give 1.32 J/m², or less if those elements reacted in turn"]}, "run_times": ["structure search with the learned potential PET-MAD, 3 runs (183 to 215 atoms): 595 to 756 s each on 16 vCPUs (Intel Xeon).", "r²SCAN relaxation in our DFT code (183 atoms): 366 s on 16 vCPUs (AMD EPYC).", "r²SCAN single point in our DFT code (183 atoms): 2,509 s on 16 vCPUs (Intel Xeon)."]}